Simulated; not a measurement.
{"formula": "ZrRhSn", "space_group": "P-62c", "property": "surface energy and work function", "of": {"face": "(1 0 -1 0)", "termination": "Zr, with Zr at 0.10 Å and 2 Rh at 0.46 Å beneath it as cut"}, "method": {"name": "r²SCAN on a slab", "program": "dft", "known_error": "In our r²SCAN tests, work functions were 0.2 eV too low on average and up to 0.7 (37 faces of 16 crystals), and five elements' mean surface energies within 21% of measurement; compounds' are untested."}, "notes": ["The surface stress is rough: in our test on one face of a metal, it went from 0.8 to 1.9 N/m with the mesh and the thickness.", "The cut breaks 14.9 Zr–Rh (2.82 to 3.00 Å), 14.9 Zr–Sn (3.06 Å), 7.5 Rh–Sn (2.73 Å) and 7.5 Zr–Zr (3.73 Å) bonds per nm², for the two new faces together.", "The slab is bare and stoichiometric. A learned potential (PET-OMat) chose its cut and starting positions, from which r²SCAN relaxed it. A reconstruction may have been missed, and no other thickness was tried.", "The values leave out spin–orbit coupling."], "structure": {"cell": {"a": 7.352, "c": 7.299}, "sites": [["Zr", "6h", 0.0162, 0.4056, 0.25], ["Rh", "2b", 0, 0, 0.25], ["Rh", "4f", "1/3", "2/3", 0.5355], ["Sn", "6g", 0.7306, 0, 0]], "relaxed_in": "r²SCAN", "starting_structure": "a calculated one from the Materials Project", "slab": {"atoms": 36, "thickness_A": 12.7, "surface_cell": {"a": 7.3, "b": 7.35, "gamma": 90.0}}}, "values": {"surface_energy_J_per_m2": 1.71, "work_function_eV": 3.91, "tensile_surface_stress_averaged_over_directions_N_per_m": 2.2, "outer_atoms_move_out_from_slab_middle_A": {"Zr": -0.32}}, "ground_state": {"method": "r²SCAN", "program": "dft", "energy_above_hull_meV_per_atom": 0, "magnetic_order": "none"}, "run_times": {"this_property": ["The learned potential PET-OMat, first guess at the structure, which DFT may not use (18 atoms): 12 s on 4 vCPUs (Intel Xeon).", "The learned potential PET-OMat, screening and relaxations of candidate slabs, 3 runs (at most 112 atoms): from 58 s (1 face) to 3.7 min (12 faces) on 16 vCPUs (AMD EPYC), summing to 5.8 min.", "r²SCAN relaxation in a fixed cell, 2 runs (72 atoms, 12 k-points, cell with vacuum, 6 steps): 1.9 to 3.2 min each on 16 vCPUs (AMD EPYC).", "r²SCAN single point, 2 runs: 8 s (18 atoms, 780 k-points) and 8 s (72 atoms, 30 k-points, cell with vacuum) on one H100 GPU.", "r²SCAN single point (72 atoms, 30 k-points, cell with vacuum): 5.4 min on 16 vCPUs (Intel Xeon).", "r²SCAN single point (18 atoms, 704 k-points): 5.9 min on 4 vCPUs (Intel Xeon 6975P-C).", "r²SCAN relaxation in a fixed cell, 3 runs (cell with vacuum): from 89 s (36 atoms, 25 k-points, 7 steps) to 7.2 min (72 atoms, 15 k-points, 7 steps) on 16 vCPUs (Intel Xeon), summing to 10 min.", "r²SCAN single point, 5 runs: from 14 s (18 atoms, 576 k-points) to 3.0 min (72 atoms, 40 k-points, cell with vacuum) on 16 vCPUs, summing to 7.0 min.", "Together these used 9.4 vCPU-hours and 16 s of an H100.", "These runs were for 5 cuts of its faces together."]}}